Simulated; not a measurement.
{"formula": "UCl3·7H2O", "space_group": "P-1", "property": "relaxed structure and formation energy", "method": {"name": "r²SCAN+rVV10", "program": "dft", "known_error": "On molecular and organic crystals with hydrogen in our tests, none with a Hubbard U, it put 14 formation energies 0.1 eV per atom below their measured enthalpies, and made volumes 5% too small, on average. Its competing phases and elements may have used any of our builds. Put on one zero, their energies agreed within 0.13 meV per atom in nine of ten, but about one magnetic run in fifty ended in another state."}, "notes": ["A learned potential took the relaxation's first steps, and DFT finished it. No distortion of lower symmetry was looked for, except any that an order of spins or orbitals brings, so the crystal may be unstable against one.", "The values with spin–orbit coupling rest on a further run, with no atom moved and the spins started along c. All the others leave it out. With Pa to Cm we haven't tested the coupling's effect on the formation energy against measurement, and it can differ much between functionals and between programs.", "The hull is built from a list of measured and predicted phases of these elements, in the same method. Most of those were relaxed by a learned potential and then loosely by DFT, which in a few left the potential's cell as it was.", "In our tests the cohesive energies of Th to Cm missed by up to 1 eV per atom.", "The formation energy leaves out zero-point energy, which matters with so much hydrogen.", "The cohesive energy is relative to free atoms, and not to free molecules.", "A label such as O1 counts that element's sites, in the structure's order.", "Our list of phases has no other structure of this formula, so none was compared.", "A partly filled 5f shell has several states in r²SCAN, and a calculation can end in one that is up to 0.1 eV per atom above the lowest, with another gap and another ranking of the magnetic orders.", "The moments on uranium are the spins alone, without the orbital moment, which opposes the spin and is usually as large or larger. The real moments on uranium, and their order, may be quite different, or they may vanish.", "Uranium has no stable isotope, so this crystal is radioactive.", "With spin–orbit coupling a gap in r²SCAN+rVV10 is usually too narrow, so it needn't be nearer the real one than the gap without.", "r²SCAN+rVV10 can choose the wrong magnetic order, or give one to a crystal that really has none."], "caution": "Some of these results are doubtful; see the notes after them.", "values": {"formation_energy_eV_per_atom": -1.296, "energy_above_hull_meV_per_atom": 0, "cohesive_energy_eV_per_atom": 3.8, "band_gap_eV": 1.46, "gap_is_direct": true, "least_direct_gap_eV": 1.46, "density_g_per_cm3": 2.98, "volume_Å3_per_atom": 10.48, "magnetic_order": "ferromagnetic", "kind_of_order_is_decided_in_this_method": false, "net_moment_μB_per_formula_unit": 3.0, "formation_energy_with_spin_orbit_eV_per_atom": -1.289, "band_gap_with_spin_orbit_eV": 1.26, "dimensions_of_bonding": 0, "is_polar": false, "nearest_neighbours_Å": {"O–H": 0.97, "H–Cl": 2.03, "U–O": 2.51}, "neighbours": {"U": "7 O at 2.51 to 2.58 Å and 2 Cl at 2.90 and 2.91 Å", "O1, O2, O3, O4, O5, O6 and O7": "2 H at 0.97 to 0.99 Å (105 to 108° apart) and 1 U at 2.51 to 2.58 Å", "H1, H2, H3, H5, H8, H9 and H14": "1 O at 0.98 to 0.99 Å, facing 1 Cl at 2.03 to 2.23 Å (O–H···Cl 156 to 173°)", "H4 and H10": "1 O at 0.98 Å, facing 1 O at 1.76 to 1.92 Å (O–H···O 170 to 172°)", "H6, H7, H11, H12 and H13": "1 O at 0.97 Å, facing 1 Cl at 2.28 to 2.45 Å (O–H···Cl 150 to 165°)", "Cl1": "7 H at 2.80 to 2.96 Å (bonded to other atoms) and 2 U at 2.90 and 2.91 Å (U–Cl–U 104°)", "Cl2": "1 H at 2.03 Å", "Cl3": "3 H (1 at 2.14, 1 at 2.17 and 1 at 2.23 Å)"}, "lowest_mixture_of_other_formulas": [{"formula": "(H3O)Cl·2H2O", "space_group": "Cc", "share_of_atoms": 0.817, "formation_energy_eV_per_atom": -1.036, "structure_is_from": "the Materials Project"}, {"formula": "UOCl2", "space_group": "Pbam", "share_of_atoms": 0.091, "formation_energy_eV_per_atom": -2.8, "structure_is_from": "the Materials Project"}, {"formula": "UO2", "space_group": "Cmce", "share_of_atoms": 0.051, "formation_energy_eV_per_atom": -3.712, "structure_is_from": "our own calculations"}, {"formula": "H2", "space_group": "I4/mmm", "share_of_atoms": 0.04, "formation_energy_eV_per_atom": -0.004, "structure_is_from": "the Materials Project"}], "energy_above_that_mixture_meV_per_atom": -2}, "structure": {"cell": {"a": 7.817, "b": 8.183, "c": 9.137, "alpha": 69.97, "beta": 73.01, "gamma": 80.85}, "sites": [["U", "2i", 0.2179, 0.1822, 0.3245], ["O", "2i", 0.0286, 0.422, 0.172], ["O", "2i", 0.0583, 0.0785, 0.1667], ["O", "2i", 0.22, 0.4566, 0.3878], ["O", "2i", 0.2361, 0.0871, 0.6195], ["O", "2i", 0.3838, 0.3573, 0.0482], ["O", "2i", 0.4514, 0.9928, 0.187], ["O", "2i", 0.4745, 0.7771, 0.665], ["H", "2i", -0.0068, 0.1552, 0.0892], ["H", "2i", 0.0904, 0.5394, 0.774], ["H", "2i", 0.0875, 0.5295, 0.1063], ["H", "2i", 0.1249, 0.0372, 0.6955], ["H", "2i", 0.1192, 0.9832, 0.1233], ["H", "2i", 0.1998, 0.5728, 0.3165], ["H", "2i", 0.2642, 0.4716, 0.4713], ["H", "2i", 0.2646, 0.1755, 0.6573], ["H", "2i", 0.3546, 0.3679, 0.9479], ["H", "2i", 0.3831, 0.8731, 0.6498], ["H", "2i", 0.4331, 0.6789, 0.651], ["H", "2i", 0.4403, 0.9563, 0.8902], ["H", "2i", 0.4808, 0.8681, 0.2288], ["H", "2i", 0.4854, 0.6541, 0.9777], ["Cl", "2i", 0.1528, 0.8171, 0.4854], ["Cl", "2i", 0.2103, 0.774, 0.0449], ["Cl", "2i", 0.3464, 0.385, 0.7107]], "relaxed_in": "r²SCAN+rVV10", "before_relaxation": {"source": "a calculated one from the Materials Project", "space_group": "P-1", "cell": {"a": 7.981, "b": 8.296, "c": 9.371, "alpha": 69.94, "beta": 73.31, "gamma": 81.78}, "sites": [["U", "2i", 0.2155, 0.1792, 0.3281], ["O", "2i", 0.0306, 0.4201, 0.179], ["O", "2i", 0.0684, 0.076, 0.1651], ["O", "2i", 0.2186, 0.4511, 0.3903], ["O", "2i", 0.2386, 0.0844, 0.619], ["O", "2i", 0.3832, 0.3463, 0.054], ["O", "2i", 0.4489, 0.9907, 0.2024], ["O", "2i", 0.4817, 0.776, 0.6606], ["H", "2i", 0.0016, 0.149, 0.0895], ["H", "2i", 0.0857, 0.5408, 0.7673], ["H", "2i", 0.0891, 0.5266, 0.1089], ["H", "2i", 0.1256, 0.0392, 0.6915], ["H", "2i", 0.1303, 0.9823, 0.1222], ["H", "2i", 0.191, 0.5664, 0.3243], ["H", "2i", 0.2659, 0.4655, 0.4711], ["H", "2i", 0.2669, 0.1748, 0.6545], ["H", "2i", 0.3531, 0.3552, 0.9561], ["H", "2i", 0.3901, 0.87, 0.6542], ["H", "2i", 0.4337, 0.6754, 0.6575], ["H", "2i", 0.4457, 0.9565, 0.8766], ["H", "2i", 0.4796, 0.8676, 0.2458], ["H", "2i", 0.4876, 0.667, 0.9706], ["Cl", "2i", 0.1442, 0.8209, 0.4864], ["Cl", "2i", 0.2131, 0.7809, 0.0319], ["Cl", "2i", 0.3373, 0.3828, 0.7155]]}}, "notes_on_the_results": {"notes": ["The lowest orders that were compared lie within 1 meV per magnetic atom of each other, so in this method the crystal would order only below about 10 K, if at all, unless other pairs of spins couple more strongly.", "Through its 7 O and 2 Cl, U shares an edge with 1 U.", "The strongest bonds, judged by their lengths, form separate U₂O₁₄H₂₈Cl₂ groups and single Cl atoms, and the shortest contact between those is O–H at 1.92 Å. That joins two of one kind of part, and not parts of different kinds. Between atoms other than H it is O–O at 2.88 Å.", "The formation energy is relative to α-U, O₂ molecules, H₂ molecules and Cl₂ molecules.", "The relaxed crystal is itself among the listed phases, one from the Materials Project, and the Materials Project or the COD lists a sample in its space group.", "The magnetic order is undecided, since the lowest states are too close to rank with confidence.", "The band gap is direct, at Γ. Both edges of the gap belong to the majority spin. The valence bands are as high at the zone-boundary point k = (0.5, 0, 0.5), to within 0.01 eV. r²SCAN puts the filled 5f levels of uranium too high and the empty ones too low, so the real gap may be much wider than r²SCAN's, as it was by 1.5 to 2 eV in our tests of three dioxides. Here k is in the reciprocal axes of the conventional cell."]}, "run_times": {"relaxation_and_ground_state": ["The learned potential PET-OMat, first guess at the structure, which DFT may not use (50 atoms): 16 s on 4 vCPUs (AMD EPYC).", "r²SCAN+rVV10 single point, 24 runs: from 9 s (50 atoms, 12 k-points, light settings) to 32 s (100 atoms, 9 k-points, spin-polarised, light settings) on 16 vCPUs (AMD EPYC), summing to 7.0 min.", "r²SCAN+rVV10 relaxation, 3 runs (spin-polarised): from 7.5 min (50 atoms, 96 k-points, 2 steps) to 20 min (100 atoms, 48 k-points, 2 steps) on 16 vCPUs (AMD EPYC), summing to 38 min.", "r²SCAN+rVV10 single point with band energies, 3 runs (50 atoms, spin-polarised): from 18 s (12 k-points, bands at 16 k-points) to 72 s (96 k-points, bands at 89 k-points) on 16 vCPUs (AMD EPYC), summing to 2.6 min.", "r²SCAN+rVV10+SOC single point with band energies, 2 runs (50 atoms, 12 k-points): 51 s (bands at 16 k-points) and 58 s (with a search for the band edges over many further k-points) on 16 vCPUs (AMD EPYC).", "Together these used 13 vCPU-hours."]}}